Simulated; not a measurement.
{"material": "amorphous Sm₀.₆Hf₀.₄O₁.₇ on 4H-SiC", "family": "amorphous insulators on GaN and silicon carbide", "design": {"channel": "4H-SiC", "host": "Sm", "guest": "Hf", "share": 0.4, "nitrogen": 0}, "what": "one periodic stack of amorphous Sm₀.₆Hf₀.₄O₁.₇ and 4H-SiC(0001), with two interfaces", "formula": "Hf13Sm20C120H24O68Si120", "method": "Quenched from the melt with the learned potential PET-MAD, and partly relaxed in r²SCAN (our DFT code) with the channel's inner planes held. The barriers use this stack's line-up, HSE06 edges for the channel, and dielectric-dependent PBE0 edges for the vibrating glass. The channel is two mirrored halves, whose backs are capped with hydrogen and face each other across a gap.", "check_against_measurements": {"summary": "Barriers for holes were compared with 18 photoemission values from three groups, mostly of simple oxides on GaN. A change of insulator within one group's values was 0.63 eV off, against 1.03 eV for predicting no change, but among the metal oxides alone it was hardly better than predicting no change. Barriers for electrons failed the same check (1.6 eV off, no better than no change), and oxynitrides, the interface's own dipole and the other properties are unchecked.", "properties": {"barrier for holes": {"bar": "missed, with an error in a change of 0.63 eV, where 0.5 was allowed and predicting no change gives 1.03", "least_change_taken_as_resolved": "0.65 eV"}}, "failed": {"barrier for electrons": "an error in a change of 1.63 eV, against a bar of 0.50 and 1.60 for predicting no change"}}, "known_limit": "Against 12 measured cases on GaN and SiC, ten of this method's conduction edges were within about 0.8 eV, as often high as low. MgO's was about 3 eV too low, and that of an oxide of Al and Ti 1.5 eV too high. So a change in the barrier for electrons between insulators was no better than predicting none. Where our DFT code holds a lanthanide's 4f shell in the core, it uses pslibrary's PAW files with an added f projector. That projector was set by agreement with VASP, so a repeat in VASP isn't wholly independent.", "caveats": ["The learned potential treated Sm as Y. DFT has Sm with its 4f shell in the core, so the edges leave out any 4f levels.", "By our own rule, a cell is partly crystallised if its cations' strongest Bragg peak is over half a perfect crystal's. Glassy ones have 0.15 to 0.4 of it, and some lie between.", "The hybrid's gaps of these glasses can miss those of real films by about 2 eV either way. Silica's is 9.9 eV against a measured 8.9 (Afanas'ev and Stesmans, 2000), and MgO's barriers on GaN are 2.3 eV for holes and 0.1 for electrons, against a measured 1.2 and 2.8 (Supardan and colleagues, 2019)."], "quench_ps": 13.8, "partly_crystallised": false, "strongest_bragg_peak_of_the_cations": 0.389, "barriers_ev": {"electrons": 0.858, "holes": 1.863}, "r2scan_gap_at_one_k_point_ev": 2.598, "largest_force_left_ev_angstrom": 0.188, "structure_from_learned_potential": {"lattice_angstrom": [[9.228, 5.328, 0.0], [-9.228, 5.328, 0.0], [0.0, 0.0, 44.879]], "sites_fractional": [["Si", 0.002, 0.5079, 0.6086], ["Si", 0.1691, 0.8404, 0.6088], ["Si", 0.9992, 0.0015, 0.6124], ["Si", 0.1671, 0.3365, 0.6116], ["Si", 0.333, 0.6702, 0.611], ["Si", 0.3309, 0.1646, 0.6104], ["Si", 0.5019, 0.5045, 0.6116], ["Si", 0.6673, 0.8356, 0.611], ["Si", 0.5019, 0.0042, 0.6105], ["Si", 0.6748, 0.3367, 0.6109], ["Si", 0.8353, 0.6699, 0.6104], ["Si", 0.8372, 0.1722, 0.6119], ["C", 0.1694, 0.672, 0.596], ["C", 0.3366, 0.0038, 0.5956], ["C", 0.1661, 0.1683, 0.5972], ["C", 0.3354, 0.5037, 0.5975], ["C", 0.5005, 0.8356, 0.597], ["C", 0.5028, 0.3355, 0.5987], ["C", 0.667, 0.6691, 0.5969], ["C", 0.8339, 0.0035, 0.598], ["C", 0.6699, 0.1695, 0.5969], ["C", 0.8338, 0.503, 0.5957], ["C", 0.0004, 0.837, 0.5964], ["C", 0.0013, 0.3379, 0.5968], ["Si", 0.1674, 0.6675, 0.5541], ["Si", 0.3339, 0.0007, 0.5541], ["Si", 0.1662, 0.1666, 0.555], ["Si", 0.3339, 0.5007, 0.555], ["Si", 0.5, 0.8334, 0.5547], ["Si", 0.5005, 0.3338, 0.5552], ["Si", 0.6663, 0.667, 0.5547], ["Si", 0.8335, 0.0007, 0.5552], ["Si", 0.6675, 0.1672, 0.5547], ["Si", 0.833, 0.5002, 0.5541], ["Si", 0.9998, 0.8342, 0.5545], ["Si", 0.0, 0.3336, 0.5547], ["C", 0.1667, 0.5, 0.5406], ["C", 0.3333, 0.8333, 0.5406], ["C", 0.1667, 1.0, 0.5406], ["C", 0.3333, 0.3333, 0.5406], ["C", 0.5, 0.6667, 0.5406], ["C", 0.5, 0.1667, 0.5406], ["C", 0.6667, 0.5, 0.5406], ["C", 0.8333, 0.8333, 0.5406], ["C", 0.6667, 1.0, 0.5406], ["C", 0.8333, 0.3333, 0.5406], ["C", 0.0, 0.6667, 0.5406], ["C", 0.0, 0.1667, 0.5406], ["Si", 0.1667, 0.5, 0.4984], ["Si", 0.3333, 0.8333, 0.4984], ["Si", 0.1667, 1.0, 0.4984], ["Si", 0.3333, 0.3333, 0.4984], ["Si", 0.5, 0.6667, 0.4984], ["Si", 0.5, 0.1667, 0.4984], ["Si", 0.6667, 0.5, 0.4984], ["Si", 0.8333, 0.8333, 0.4984], ["Si", 0.6667, 1.0, 0.4984], ["Si", 0.8333, 0.3333, 0.4984], ["Si", 0.0, 0.6667, 0.4984], ["Si", 0.0, 0.1667, 0.4984], ["C", 0.1667, 0.6667, 0.4844], ["C", 0.3333, 0.0, 0.4844], ["C", 0.1667, 0.1667, 0.4844], ["C", 0.3333, 0.5, 0.4844], ["C", 0.5, 0.8333, 0.4844], ["C", 0.5, 0.3333, 0.4844], ["C", 0.6667, 0.6667, 0.4844], ["C", 0.8333, 0.0, 0.4844], ["C", 0.6667, 0.1667, 0.4844], ["C", 0.8333, 0.5, 0.4844], ["C", 0.0, 0.8333, 0.4844], ["C", 0.0, 0.3333, 0.4844], ["Si", 0.1667, 0.6667, 0.4423], ["Si", 0.3333, 0.0, 0.4423], ["Si", 0.1667, 0.1667, 0.4423], ["Si", 0.3333, 0.5, 0.4423], ["Si", 0.5, 0.8333, 0.4423], ["Si", 0.5, 0.3333, 0.4423], ["Si", 0.6667, 0.6667, 0.4423], ["Si", 0.8333, 0.0, 0.4423], ["Si", 0.6667, 0.1667, 0.4423], ["Si", 0.8333, 0.5, 0.4423], ["Si", 0.0, 0.8333, 0.4423], ["Si", 0.0, 0.3333, 0.4423], ["C", 1.0, 0.5, 0.4284], ["C", 0.1667, 0.8333, 0.4284], ["C", 0.0, 0.0, 0.4284], ["C", 0.1667, 0.3333, 0.4284], ["C", 0.3333, 0.6667, 0.4284], ["C", 0.3333, 0.1667, 0.4284], ["C", 0.5, 0.5, 0.4284], ["C", 0.6667, 0.8333, 0.4284], ["C", 0.5, 1.0, 0.4284], ["C", 0.6667, 0.3333, 0.4284], ["C", 0.8333, 0.6667, 0.4284], ["C", 0.8333, 0.1667, 0.4284], ["Si", 1.0, 0.5, 0.3862], ["Si", 0.1667, 0.8333, 0.3862], ["Si", 0.0, 0.0, 0.3862], ["Si", 0.1667, 0.3333, 0.3862], ["Si", 0.3333, 0.6667, 0.3862], ["Si", 0.3333, 0.1667, 0.3862], ["Si", 0.5, 0.5, 0.3862], ["Si", 0.6667, 0.8333, 0.3862], ["Si", 0.5, 1.0, 0.3862], ["Si", 0.6667, 0.3333, 0.3862], ["Si", 0.8333, 0.6667, 0.3862], ["Si", 0.8333, 0.1667, 0.3862], ["C", 0.1667, 0.6667, 0.3722], ["C", 0.3333, 0.0, 0.3722], ["C", 0.1667, 0.1667, 0.3722], ["C", 0.3333, 0.5, 0.3722], ["C", 0.5, 0.8333, 0.3722], ["C", 0.5, 0.3333, 0.3722], ["C", 0.6667, 0.6667, 0.3722], ["C", 0.8333, 0.0, 0.3722], ["C", 0.6667, 0.1667, 0.3722], ["C", 0.8333, 0.5, 0.3722], ["C", 0.0, 0.8333, 0.3722], ["C", 0.0, 0.3333, 0.3722], ["H", 0.1667, 0.6667, 0.3483], ["H", 0.3333, 0.0, 0.3483], ["H", 0.1667, 0.1667, 0.3483], ["H", 0.3333, 0.5, 0.3483], ["H", 0.5, 0.8333, 0.3483], ["H", 0.5, 0.3333, 0.3483], ["H", 0.6667, 0.6667, 0.3483], ["H", 0.8333, 0.0, 0.3483], ["H", 0.6667, 0.1667, 0.3483], ["H", 0.8333, 0.5, 0.3483], ["H", 0.0, 0.8333, 0.3483], ["H", 0.0, 0.3333, 0.3483], ["Si", 0.9986, 0.5014, 0.0004], ["Si", 0.1639, 0.8337, 0.9999], ["Si", 0.9963, 0.0006, 0.0015], ["Si", 0.1636, 0.329, 0.9993], ["Si", 0.3265, 0.6647, 0.9992], ["Si", 0.3299, 0.1644, 0.999], ["Si", 0.4979, 0.5043, 0.9981], ["Si", 0.6672, 0.8345, 0.0004], ["Si", 0.4977, 0.9973, 0.9994], ["Si", 0.6632, 0.3307, 0.9982], ["Si", 0.8339, 0.6697, 0.0], ["Si", 0.8284, 0.1662, 0.0004], ["C", 0.1636, 0.6667, 0.0144], ["C", 0.3326, 0.9998, 0.0134], ["C", 0.1653, 0.166, 0.0143], ["C", 0.3291, 0.4983, 0.0127], ["C", 0.4969, 0.8304, 0.0133], ["C", 0.4979, 0.3345, 0.012], ["C", 0.6651, 0.6671, 0.014], ["C", 0.8306, 0.0016, 0.0147], ["C", 0.6629, 0.1661, 0.0138], ["C", 0.83, 0.4983, 0.0131], ["C", 0.9991, 0.8353, 0.0145], ["C", 0.9982, 0.3327, 0.0134], ["Si", 0.1662, 0.6667, 0.0562], ["Si", 0.3333, 0.0001, 0.0557], ["Si", 0.1668, 0.1668, 0.0562], ["Si", 0.3327, 0.4996, 0.0555], ["Si", 0.4992, 0.8326, 0.0557], ["Si", 0.4999, 0.3338, 0.0552], ["Si", 0.6661, 0.6665, 0.0559], ["Si", 0.8327, 0.0003, 0.0565], ["Si", 0.6659, 0.1668, 0.056], ["Si", 0.8324, 0.4994, 0.0557], ["Si", 1.0, 0.8336, 0.0563], ["Si", 1.0, 0.3333, 0.0559], ["C", 0.1667, 0.5, 0.07], ["C", 0.3333, 0.8333, 0.07], ["C", 0.1667, 1.0, 0.07], ["C", 0.3333, 0.3333, 0.07], ["C", 0.5, 0.6667, 0.07], ["C", 0.5, 0.1667, 0.07], ["C", 0.6667, 0.5, 0.07], ["C", 0.8333, 0.8333, 0.07], ["C", 0.6667, 1.0, 0.07], ["C", 0.8333, 0.3333, 0.07], ["C", 0.0, 0.6667, 0.07], ["C", 0.0, 0.1667, 0.07], ["Si", 0.1667, 0.5, 0.1122], ["Si", 0.3333, 0.8333, 0.1122], ["Si", 0.1667, 1.0, 0.1122], ["Si", 0.3333, 0.3333, 0.1122], ["Si", 0.5, 0.6667, 0.1122], ["Si", 0.5, 0.1667, 0.1122], ["Si", 0.6667, 0.5, 0.1122], ["Si", 0.8333, 0.8333, 0.1122], ["Si", 0.6667, 1.0, 0.1122], ["Si", 0.8333, 0.3333, 0.1122], ["Si", 0.0, 0.6667, 0.1122], ["Si", 0.0, 0.1667, 0.1122], ["C", 0.1667, 0.6667, 0.1263], ["C", 0.3333, 0.0, 0.1263], ["C", 0.1667, 0.1667, 0.1263], ["C", 0.3333, 0.5, 0.1263], ["C", 0.5, 0.8333, 0.1263], ["C", 0.5, 0.3333, 0.1263], ["C", 0.6667, 0.6667, 0.1263], ["C", 0.8333, 0.0, 0.1263], ["C", 0.6667, 0.1667, 0.1263], ["C", 0.8333, 0.5, 0.1263], ["C", 0.0, 0.8333, 0.1263], ["C", 0.0, 0.3333, 0.1263], ["Si", 0.1667, 0.6667, 0.1683], ["Si", 0.3333, 0.0, 0.1683], ["Si", 0.1667, 0.1667, 0.1683], ["Si", 0.3333, 0.5, 0.1683], ["Si", 0.5, 0.8333, 0.1683], ["Si", 0.5, 0.3333, 0.1683], ["Si", 0.6667, 0.6667, 0.1683], ["Si", 0.8333, 0.0, 0.1683], ["Si", 0.6667, 0.1667, 0.1683], ["Si", 0.8333, 0.5, 0.1683], ["Si", 0.0, 0.8333, 0.1683], ["Si", 0.0, 0.3333, 0.1683], ["C", 1.0, 0.5, 0.1822], ["C", 0.1667, 0.8333, 0.1822], ["C", 0.0, 0.0, 0.1822], ["C", 0.1667, 0.3333, 0.1822], ["C", 0.3333, 0.6667, 0.1822], ["C", 0.3333, 0.1667, 0.1822], ["C", 0.5, 0.5, 0.1822], ["C", 0.6667, 0.8333, 0.1822], ["C", 0.5, 1.0, 0.1822], ["C", 0.6667, 0.3333, 0.1822], ["C", 0.8333, 0.6667, 0.1822], ["C", 0.8333, 0.1667, 0.1822], ["Si", 1.0, 0.5, 0.2244], ["Si", 0.1667, 0.8333, 0.2244], ["Si", 0.0, 0.0, 0.2244], ["Si", 0.1667, 0.3333, 0.2244], ["Si", 0.3333, 0.6667, 0.2244], ["Si", 0.3333, 0.1667, 0.2244], ["Si", 0.5, 0.5, 0.2244], ["Si", 0.6667, 0.8333, 0.2244], ["Si", 0.5, 1.0, 0.2244], ["Si", 0.6667, 0.3333, 0.2244], ["Si", 0.8333, 0.6667, 0.2244], ["Si", 0.8333, 0.1667, 0.2244], ["C", 0.1667, 0.6667, 0.2385], ["C", 0.3333, 0.0, 0.2385], ["C", 0.1667, 0.1667, 0.2385], ["C", 0.3333, 0.5, 0.2385], ["C", 0.5, 0.8333, 0.2385], ["C", 0.5, 0.3333, 0.2385], ["C", 0.6667, 0.6667, 0.2385], ["C", 0.8333, 0.0, 0.2385], ["C", 0.6667, 0.1667, 0.2385], ["C", 0.8333, 0.5, 0.2385], ["C", 0.0, 0.8333, 0.2385], ["C", 0.0, 0.3333, 0.2385], ["H", 0.1667, 0.6667, 0.2623], ["H", 0.3333, 0.0, 0.2623], ["H", 0.1667, 0.1667, 0.2623], ["H", 0.3333, 0.5, 0.2623], ["H", 0.5, 0.8333, 0.2623], ["H", 0.5, 0.3333, 0.2623], ["H", 0.6667, 0.6667, 0.2623], ["H", 0.8333, 0.0, 0.2623], ["H", 0.6667, 0.1667, 0.2623], ["H", 0.8333, 0.5, 0.2623], ["H", 0.0, 0.8333, 0.2623], ["H", 0.0, 0.3333, 0.2623], ["Sm", 0.6295, 0.6497, 0.8656], ["O", 0.0075, 0.5016, 0.9633], ["Hf", 0.8369, 0.9332, 0.9301], ["O", 0.2976, 0.2743, 0.9025], ["O", 0.9997, 0.5267, 0.6452], ["O", 0.4197, 0.4175, 0.852], ["Hf", 0.0368, 0.2681, 0.8041], ["O", 0.059, 0.2672, 0.8484], ["O", 0.8507, 0.6652, 0.8512], ["O", 0.453, 0.3435, 0.7558], ["O", 0.8321, 0.3271, 0.8429], ["O", 0.6117, 0.8767, 0.769], ["O", 0.6812, 0.8471, 0.9639], ["O", 0.713, 0.7373, 0.9121], ["O", 0.5091, 0.6823, 0.6977], ["Sm", 0.7087, 0.6821, 0.6805], ["O", 0.8263, 0.1041, 0.8019], ["O", 0.6933, 0.4387, 0.798], ["O", 0.2752, 0.4827, 0.7344], ["O", 0.6943, 0.3386, 0.6484], ["Sm", 0.43, 0.7439, 0.7393], ["O", 0.3115, 0.1553, 0.9628], ["O", 0.1677, 0.344, 0.6472], ["O", 0.9888, 0.0087, 0.9649], ["O", 0.015, 0.2401, 0.753], ["Sm", 0.8284, 0.6712, 0.8023], ["O", 0.0622, 0.4604, 0.7946], ["Hf", 0.1633, 0.1421, 0.9341], ["O", 0.0303, 0.9563, 0.9116], ["O", 0.4947, 0.2332, 0.8308], ["Hf", 0.6269, 0.8794, 0.8144], ["O", 0.0659, 0.8084, 0.7979], ["O", 0.1512, 0.0525, 0.7336], ["O", 0.8316, 0.667, 0.6461], ["O", 0.8391, 0.6759, 0.9643], ["O", 0.9922, 0.6658, 0.9067], ["Sm", 0.1858, 0.6935, 0.8089], ["Sm", 0.2483, 0.4264, 0.8783], ["Sm", 0.5013, 0.323, 0.6732], ["O", 0.6093, 0.046, 0.8392], ["O", 0.6863, 0.9908, 0.9124], ["Sm", 0.859, 0.4857, 0.8765], ["O", 0.6598, 0.8295, 0.6479], ["O", 0.5042, 0.5044, 0.6493], ["O", 0.9972, 0.9984, 0.6486], ["O", 0.5232, 0.1388, 0.8975], ["O", 0.5025, 0.5214, 0.9616], ["O", 0.3349, 0.8149, 0.9117], ["Hf", 0.1531, 0.6878, 0.9334], ["O", 0.0821, 0.4981, 0.6938], ["O", 0.8458, 0.1923, 0.6488], ["Sm", 0.3932, 0.9053, 0.8668], ["O", 0.2261, 0.2832, 0.7913], ["O", 0.6632, 0.2052, 0.77], ["Sm", 0.0637, 0.4646, 0.7436], ["O", 0.2779, 0.0333, 0.8671], ["Sm", 0.0872, 0.825, 0.7489], ["Hf", 0.1494, 0.704, 0.6755], ["O", 0.6186, 0.6696, 0.8122], ["Hf", 0.5238, 0.8685, 0.6751], ["Sm", 0.6887, 0.409, 0.7465], ["Hf", 0.9913, 0.3328, 0.9364], ["Sm", 0.6757, 0.5282, 0.9361], ["Hf", 0.4356, 0.2435, 0.8741], ["O", 0.4382, 0.6399, 0.8868], ["Sm", 0.7637, 0.0985, 0.7492], ["O", 0.3137, 0.6637, 0.9627], ["O", 0.1762, 0.8518, 0.6452], ["Hf", 0.2447, 0.2675, 0.7445], ["O", 0.8228, 0.1729, 0.9634], ["O", 0.0594, 0.7951, 0.6989], ["O", 0.3337, 0.8003, 0.6989], ["O", 0.8684, 0.636, 0.7537], ["O", 0.3265, 0.6767, 0.6482], ["O", 0.1672, 0.7353, 0.855], ["O", 0.4139, 0.7876, 0.8216], ["Sm", 0.4636, 0.4001, 0.8053], ["O", 0.7491, 0.8972, 0.8518], ["Sm", 0.2961, 0.4835, 0.6826], ["Sm", 0.8253, 0.1269, 0.8672], ["O", 0.6314, 0.9726, 0.7102], ["Hf", 0.6689, 0.2339, 0.8144], ["Sm", 0.1522, 0.0299, 0.6808], ["Sm", 0.0546, 0.8452, 0.8722], ["O", 0.5084, 0.9996, 0.9629], ["O", 0.1305, 0.4934, 0.9105], ["O", 0.6596, 0.3222, 0.9607], ["O", 0.1483, 0.3079, 0.9619], ["O", 0.5079, 0.0053, 0.6468], ["O", 0.1593, 0.825, 0.9639], ["Hf", 0.8719, 0.3547, 0.6737], ["O", 0.8237, 0.299, 0.9088], ["O", 0.3004, 0.2809, 0.6979], ["O", 0.6577, 0.4818, 0.7021], ["O", 0.3273, 0.1503, 0.6469], ["Hf", 0.6375, 0.1433, 0.9324], ["O", 0.822, 0.3207, 0.7173], ["Sm", 0.4916, 0.7506, 0.9295], ["O", 0.6378, 0.4413, 0.889], ["O", 0.2148, 0.7099, 0.7566], ["O", 0.9846, 0.1632, 0.9137]]}, "structure_after_r2scan": {"lattice_angstrom": [[9.228, 5.328, 0.0], [-9.228, 5.328, 0.0], [0.0, 0.0, 44.879]], "sites_fractional": [["Si", 0.0011, 0.5042, 0.6079], ["Si", 0.1683, 0.8378, 0.6087], ["Si", 0.9959, 0.9963, 0.6119], ["Si", 0.1644, 0.3314, 0.6113], ["Si", 0.3321, 0.6676, 0.6105], ["Si", 0.332, 0.1632, 0.61], ["Si", 0.501, 0.5012, 0.6114], ["Si", 0.6662, 0.8331, 0.6107], ["Si", 0.501, 0.0012, 0.6106], ["Si", 0.6752, 0.3337, 0.6102], ["Si", 0.8338, 0.665, 0.6096], ["Si", 0.8359, 0.1674, 0.6109], ["C", 0.1685, 0.6697, 0.5958], ["C", 0.3359, 0.0011, 0.5956], ["C", 0.1648, 0.1645, 0.5972], ["C", 0.3336, 0.5001, 0.5975], ["C", 0.4997, 0.8333, 0.5968], ["C", 0.5034, 0.3336, 0.5983], ["C", 0.6663, 0.6668, 0.5968], ["C", 0.8327, 0.0, 0.5973], ["C", 0.6687, 0.1659, 0.5967], ["C", 0.8337, 0.4999, 0.5951], ["C", 0.9996, 0.8336, 0.5962], ["C", 0.0002, 0.3347, 0.5964], ["Si", 0.1672, 0.6673, 0.554], ["Si", 0.3339, 0.0001, 0.5541], ["Si", 0.1658, 0.1658, 0.555], ["Si", 0.3335, 0.5001, 0.555], ["Si", 0.4998, 0.8331, 0.5547], ["Si", 0.5009, 0.3335, 0.555], ["Si", 0.6662, 0.6666, 0.5547], ["Si", 0.8333, 0.0001, 0.5549], ["Si", 0.6671, 0.1664, 0.5546], ["Si", 0.8329, 0.4996, 0.5538], ["Si", 0.9998, 0.8337, 0.5544], ["Si", 0.9998, 0.3331, 0.5545], ["C", 0.1667, 0.5, 0.5406], ["C", 0.3333, 0.8333, 0.5406], ["C", 0.1667, 1.0, 0.5406], ["C", 0.3333, 0.3333, 0.5406], ["C", 0.5, 0.6667, 0.5406], ["C", 0.5, 0.1667, 0.5406], ["C", 0.6667, 0.5, 0.5406], ["C", 0.8333, 0.8333, 0.5406], ["C", 0.6667, 1.0, 0.5406], ["C", 0.8333, 0.3333, 0.5406], ["C", 0.0, 0.6667, 0.5406], ["C", 0.0, 0.1667, 0.5406], ["Si", 0.1667, 0.5, 0.4984], ["Si", 0.3333, 0.8333, 0.4984], ["Si", 0.1667, 1.0, 0.4984], ["Si", 0.3333, 0.3333, 0.4984], ["Si", 0.5, 0.6667, 0.4984], ["Si", 0.5, 0.1667, 0.4984], ["Si", 0.6667, 0.5, 0.4984], ["Si", 0.8333, 0.8333, 0.4984], ["Si", 0.6667, 1.0, 0.4984], ["Si", 0.8333, 0.3333, 0.4984], ["Si", 0.0, 0.6667, 0.4984], ["Si", 0.0, 0.1667, 0.4984], ["C", 0.1667, 0.6667, 0.4844], ["C", 0.3333, 0.0, 0.4844], ["C", 0.1667, 0.1667, 0.4844], ["C", 0.3333, 0.5, 0.4844], ["C", 0.5, 0.8333, 0.4844], ["C", 0.5, 0.3333, 0.4844], ["C", 0.6667, 0.6667, 0.4844], ["C", 0.8333, 0.0, 0.4844], ["C", 0.6667, 0.1667, 0.4844], ["C", 0.8333, 0.5, 0.4844], ["C", 0.0, 0.8333, 0.4844], ["C", 0.0, 0.3333, 0.4844], ["Si", 0.1667, 0.6667, 0.4423], ["Si", 0.3333, 0.0, 0.4423], ["Si", 0.1667, 0.1667, 0.4423], ["Si", 0.3333, 0.5, 0.4423], ["Si", 0.5, 0.8333, 0.4423], ["Si", 0.5, 0.3333, 0.4423], ["Si", 0.6667, 0.6667, 0.4423], ["Si", 0.8333, 0.0, 0.4423], ["Si", 0.6667, 0.1667, 0.4423], ["Si", 0.8333, 0.5, 0.4423], ["Si", 0.0, 0.8333, 0.4423], ["Si", 0.0, 0.3333, 0.4423], ["C", 1.0, 0.5, 0.4284], ["C", 0.1667, 0.8333, 0.4284], ["C", 0.0, 0.0, 0.4284], ["C", 0.1667, 0.3333, 0.4284], ["C", 0.3333, 0.6667, 0.4284], ["C", 0.3333, 0.1667, 0.4284], ["C", 0.5, 0.5, 0.4284], ["C", 0.6667, 0.8333, 0.4284], ["C", 0.5, 1.0, 0.4284], ["C", 0.6667, 0.3333, 0.4284], ["C", 0.8333, 0.6667, 0.4284], ["C", 0.8333, 0.1667, 0.4284], ["Si", 1.0, 0.5, 0.3862], ["Si", 0.1667, 0.8333, 0.3862], ["Si", 0.0, 0.0, 0.3862], ["Si", 0.1667, 0.3333, 0.3862], ["Si", 0.3333, 0.6667, 0.3862], ["Si", 0.3333, 0.1667, 0.3862], ["Si", 0.5, 0.5, 0.3862], ["Si", 0.6667, 0.8333, 0.3862], ["Si", 0.5, 1.0, 0.3862], ["Si", 0.6667, 0.3333, 0.3862], ["Si", 0.8333, 0.6667, 0.3862], ["Si", 0.8333, 0.1667, 0.3862], ["C", 0.1667, 0.6667, 0.3722], ["C", 0.3333, 0.0, 0.3722], ["C", 0.1667, 0.1667, 0.3722], ["C", 0.3333, 0.5, 0.3722], ["C", 0.5, 0.8333, 0.3722], ["C", 0.5, 0.3333, 0.3722], ["C", 0.6667, 0.6667, 0.3722], ["C", 0.8333, 0.0, 0.3722], ["C", 0.6667, 0.1667, 0.3722], ["C", 0.8333, 0.5, 0.3722], ["C", 0.0, 0.8333, 0.3722], ["C", 0.0, 0.3333, 0.3722], ["H", 0.1667, 0.6667, 0.3483], ["H", 0.3333, 0.0, 0.3483], ["H", 0.1667, 0.1667, 0.3483], ["H", 0.3333, 0.5, 0.3483], ["H", 0.5, 0.8333, 0.3483], ["H", 0.5, 0.3333, 0.3483], ["H", 0.6667, 0.6667, 0.3483], ["H", 0.8333, 0.0, 0.3483], ["H", 0.6667, 0.1667, 0.3483], ["H", 0.8333, 0.5, 0.3483], ["H", 0.0, 0.8333, 0.3483], ["H", 0.0, 0.3333, 0.3483], ["Si", 0.9999, 0.5029, 0.0004], ["Si", 0.1661, 0.8345, 0.0005], ["Si", 0.0, 0.0021, 0.0024], ["Si", 0.1665, 0.3299, 0.0003], ["Si", 0.3263, 0.6627, 0.0001], ["Si", 0.3309, 0.164, 0.9996], ["Si", 0.5007, 0.502, 0.9983], ["Si", 0.6656, 0.8329, 0.0019], ["Si", 0.4993, 0.9959, 0.0001], ["Si", 0.6625, 0.324, 0.999], ["Si", 0.8347, 0.675, 0.0], ["Si", 0.832, 0.1662, 0.001], ["C", 0.1642, 0.6669, 0.0148], ["C", 0.3344, 0.9999, 0.0137], ["C", 0.167, 0.1668, 0.015], ["C", 0.3323, 0.4982, 0.0131], ["C", 0.496, 0.8288, 0.0141], ["C", 0.4995, 0.3328, 0.0125], ["C", 0.6657, 0.6663, 0.0146], ["C", 0.8325, 0.0009, 0.015], ["C", 0.6653, 0.1634, 0.0146], ["C", 0.8298, 0.5001, 0.012], ["C", 0.0009, 0.8357, 0.0148], ["C", 0.0004, 0.3346, 0.0136], ["Si", 0.1663, 0.6667, 0.0563], ["Si", 0.3337, 0.0001, 0.0558], ["Si", 0.167, 0.1669, 0.0565], ["Si", 0.3334, 0.4995, 0.0556], ["Si", 0.4988, 0.8322, 0.0561], ["Si", 0.4999, 0.3333, 0.0553], ["Si", 0.6662, 0.6661, 0.0562], ["Si", 0.833, 0.0003, 0.0566], ["Si", 0.6661, 0.1661, 0.0563], ["Si", 0.8323, 0.5, 0.0554], ["Si", 0.0001, 0.8336, 0.0565], ["Si", 0.0003, 0.3337, 0.056], ["C", 0.1667, 0.5, 0.07], ["C", 0.3333, 0.8333, 0.07], ["C", 0.1667, 1.0, 0.07], ["C", 0.3333, 0.3333, 0.07], ["C", 0.5, 0.6667, 0.07], ["C", 0.5, 0.1667, 0.07], ["C", 0.6667, 0.5, 0.07], ["C", 0.8333, 0.8333, 0.07], ["C", 0.6667, 1.0, 0.07], ["C", 0.8333, 0.3333, 0.07], ["C", 0.0, 0.6667, 0.07], ["C", 0.0, 0.1667, 0.07], ["Si", 0.1667, 0.5, 0.1122], ["Si", 0.3333, 0.8333, 0.1122], ["Si", 0.1667, 1.0, 0.1122], ["Si", 0.3333, 0.3333, 0.1122], ["Si", 0.5, 0.6667, 0.1122], ["Si", 0.5, 0.1667, 0.1122], ["Si", 0.6667, 0.5, 0.1122], ["Si", 0.8333, 0.8333, 0.1122], ["Si", 0.6667, 1.0, 0.1122], ["Si", 0.8333, 0.3333, 0.1122], ["Si", 0.0, 0.6667, 0.1122], ["Si", 0.0, 0.1667, 0.1122], ["C", 0.1667, 0.6667, 0.1263], ["C", 0.3333, 0.0, 0.1263], ["C", 0.1667, 0.1667, 0.1263], ["C", 0.3333, 0.5, 0.1263], ["C", 0.5, 0.8333, 0.1263], ["C", 0.5, 0.3333, 0.1263], ["C", 0.6667, 0.6667, 0.1263], ["C", 0.8333, 0.0, 0.1263], ["C", 0.6667, 0.1667, 0.1263], ["C", 0.8333, 0.5, 0.1263], ["C", 0.0, 0.8333, 0.1263], ["C", 0.0, 0.3333, 0.1263], ["Si", 0.1667, 0.6667, 0.1683], ["Si", 0.3333, 0.0, 0.1683], ["Si", 0.1667, 0.1667, 0.1683], ["Si", 0.3333, 0.5, 0.1683], ["Si", 0.5, 0.8333, 0.1683], ["Si", 0.5, 0.3333, 0.1683], ["Si", 0.6667, 0.6667, 0.1683], ["Si", 0.8333, 0.0, 0.1683], ["Si", 0.6667, 0.1667, 0.1683], ["Si", 0.8333, 0.5, 0.1683], ["Si", 0.0, 0.8333, 0.1683], ["Si", 0.0, 0.3333, 0.1683], ["C", 1.0, 0.5, 0.1822], ["C", 0.1667, 0.8333, 0.1822], ["C", 0.0, 0.0, 0.1822], ["C", 0.1667, 0.3333, 0.1822], ["C", 0.3333, 0.6667, 0.1822], ["C", 0.3333, 0.1667, 0.1822], ["C", 0.5, 0.5, 0.1822], ["C", 0.6667, 0.8333, 0.1822], ["C", 0.5, 1.0, 0.1822], ["C", 0.6667, 0.3333, 0.1822], ["C", 0.8333, 0.6667, 0.1822], ["C", 0.8333, 0.1667, 0.1822], ["Si", 1.0, 0.5, 0.2244], ["Si", 0.1667, 0.8333, 0.2244], ["Si", 0.0, 0.0, 0.2244], ["Si", 0.1667, 0.3333, 0.2244], ["Si", 0.3333, 0.6667, 0.2244], ["Si", 0.3333, 0.1667, 0.2244], ["Si", 0.5, 0.5, 0.2244], ["Si", 0.6667, 0.8333, 0.2244], ["Si", 0.5, 1.0, 0.2244], ["Si", 0.6667, 0.3333, 0.2244], ["Si", 0.8333, 0.6667, 0.2244], ["Si", 0.8333, 0.1667, 0.2244], ["C", 0.1667, 0.6667, 0.2385], ["C", 0.3333, 0.0, 0.2385], ["C", 0.1667, 0.1667, 0.2385], ["C", 0.3333, 0.5, 0.2385], ["C", 0.5, 0.8333, 0.2385], ["C", 0.5, 0.3333, 0.2385], ["C", 0.6667, 0.6667, 0.2385], ["C", 0.8333, 0.0, 0.2385], ["C", 0.6667, 0.1667, 0.2385], ["C", 0.8333, 0.5, 0.2385], ["C", 0.0, 0.8333, 0.2385], ["C", 0.0, 0.3333, 0.2385], ["H", 0.1667, 0.6667, 0.2623], ["H", 0.3333, 0.0, 0.2623], ["H", 0.1667, 0.1667, 0.2623], ["H", 0.3333, 0.5, 0.2623], ["H", 0.5, 0.8333, 0.2623], ["H", 0.5, 0.3333, 0.2623], ["H", 0.6667, 0.6667, 0.2623], ["H", 0.8333, 0.0, 0.2623], ["H", 0.6667, 0.1667, 0.2623], ["H", 0.8333, 0.5, 0.2623], ["H", 0.0, 0.8333, 0.2623], ["H", 0.0, 0.3333, 0.2623], ["Sm", 0.6288, 0.6147, 0.8652], ["O", 0.0081, 0.5075, 0.9633], ["Hf", 0.8363, 0.8693, 0.936], ["O", 0.3247, 0.2626, 0.9055], ["O", 0.0008, 0.519, 0.6446], ["O", 0.4223, 0.3873, 0.8532], ["Hf", 0.0454, 0.2468, 0.803], ["O", 0.0752, 0.2341, 0.8464], ["O", 0.8596, 0.6386, 0.8493], ["O", 0.456, 0.321, 0.7538], ["O", 0.8525, 0.3041, 0.8438], ["O", 0.6469, 0.8502, 0.7689], ["O", 0.6768, 0.8405, 0.9657], ["O", 0.6987, 0.6986, 0.9127], ["O", 0.5149, 0.6769, 0.6964], ["Sm", 0.7413, 0.7058, 0.6816], ["O", 0.835, 0.0861, 0.8016], ["O", 0.7052, 0.4134, 0.798], ["O", 0.2806, 0.4738, 0.7352], ["O", 0.7009, 0.3349, 0.6475], ["Sm", 0.445, 0.7305, 0.7405], ["O", 0.3115, 0.1554, 0.9637], ["O", 0.1567, 0.3294, 0.647], ["O", 0.9976, 0.0092, 0.9656], ["O", 0.0253, 0.2316, 0.753], ["Sm", 0.837, 0.6548, 0.8012], ["O", 0.0775, 0.4434, 0.7968], ["Hf", 0.1655, 0.1467, 0.9348], ["O", 0.0171, 0.9666, 0.9095], ["O", 0.512, 0.2066, 0.8327], ["Hf", 0.6441, 0.8594, 0.8141], ["O", 0.0793, 0.8103, 0.7987], ["O", 0.1488, 0.0443, 0.7327], ["O", 0.8304, 0.6531, 0.6452], ["O", 0.8378, 0.7015, 0.9635], ["O", 0.9905, 0.6805, 0.9096], ["Sm", 0.1945, 0.6797, 0.81], ["Sm", 0.243, 0.3975, 0.8795], ["Sm", 0.513, 0.3278, 0.6743], ["O", 0.6296, 0.0214, 0.8404], ["O", 0.7172, 0.9776, 0.9149], ["Sm", 0.9089, 0.4872, 0.8767], ["O", 0.6576, 0.8281, 0.6476], ["O", 0.5014, 0.4993, 0.6487], ["O", 0.9823, 0.9826, 0.6482], ["O", 0.5376, 0.1154, 0.898], ["O", 0.5118, 0.5162, 0.9618], ["O", 0.3447, 0.8094, 0.914], ["Hf", 0.1571, 0.6928, 0.9339], ["O", 0.0771, 0.4896, 0.6938], ["O", 0.8439, 0.1804, 0.6479], ["Sm", 0.4035, 0.8869, 0.8679], ["O", 0.2306, 0.2566, 0.7904], ["O", 0.6642, 0.1747, 0.7713], ["Sm", 0.0601, 0.4629, 0.7449], ["O", 0.287, 0.0184, 0.868], ["Sm", 0.1107, 0.8221, 0.7485], ["Hf", 0.1393, 0.6937, 0.6749], ["O", 0.6151, 0.6376, 0.8119], ["Hf", 0.5136, 0.856, 0.6744], ["Sm", 0.6949, 0.3834, 0.7459], ["Hf", 0.0007, 0.339, 0.9374], ["Sm", 0.6893, 0.4984, 0.9362], ["Hf", 0.4533, 0.227, 0.876], ["O", 0.4362, 0.6293, 0.8842], ["Sm", 0.7754, 0.0797, 0.7479], ["O", 0.3067, 0.6536, 0.9638], ["O", 0.1746, 0.8474, 0.6453], ["Hf", 0.2483, 0.2591, 0.7435], ["O", 0.8346, 0.1753, 0.9642], ["O", 0.0393, 0.7772, 0.6982], ["O", 0.3214, 0.7861, 0.699], ["O", 0.9128, 0.5924, 0.755], ["O", 0.3248, 0.6745, 0.6478], ["O", 0.1586, 0.7098, 0.8576], ["O", 0.4289, 0.7741, 0.8197], ["Sm", 0.4686, 0.369, 0.8054], ["O", 0.7793, 0.8726, 0.8485], ["Sm", 0.2957, 0.479, 0.6818], ["Sm", 0.8473, 0.0999, 0.869], ["O", 0.6149, 0.9517, 0.7113], ["Hf", 0.687, 0.2113, 0.8159], ["Sm", 0.1531, 0.0265, 0.6792], ["Sm", 0.052, 0.8486, 0.8695], ["O", 0.5132, 0.9919, 0.964], ["O", 0.1195, 0.5037, 0.9089], ["O", 0.6589, 0.3018, 0.9623], ["O", 0.1548, 0.3106, 0.9631], ["O", 0.5055, 0.0002, 0.6471], ["O", 0.1611, 0.8277, 0.9646], ["Hf", 0.873, 0.3434, 0.672], ["O", 0.8277, 0.2937, 0.9118], ["O", 0.2998, 0.274, 0.6978], ["O", 0.6771, 0.4961, 0.7037], ["O", 0.3321, 0.1526, 0.6462], ["Hf", 0.6519, 0.1186, 0.9331], ["O", 0.8145, 0.2931, 0.7149], ["Sm", 0.4895, 0.7204, 0.9307], ["O", 0.6528, 0.4214, 0.8881], ["O", 0.2336, 0.7058, 0.7583], ["O", 0.0502, 0.2237, 0.9097]]}, "definitions": "The barrier for holes is the channel's valence edge less the insulator's, and that for electrons is the insulator's conduction edge less the channel's. By our own rule, the glass's valence edge passes over one filled level for every 20 anions, which in oxides usually puts it 0.2 to 0.7 eV under the highest, and with nitrogen can put it further. Its conduction edge passes over up to as many empty levels that are spread over fewer than ten atoms.", "run_times": ["r²SCAN and HSE06 on the channel's crystal in our DFT code (8 atoms): 8 s on 16 vCPUs (Intel Xeon).", "melt, quench and vibrations of the glass with PET-MAD, 6 runs (100 atoms): 1,851 to 1,987 s each on 4 vCPUs (AMD EPYC).", "r²SCAN relaxation of the glass in our DFT code, 6 runs (100 atoms): 214 to 897 s each on 16 vCPUs (Intel Xeon).", "levels of the glass in our DFT code, once with HSE06 and twice with dielectric-dependent PBE0, 6 runs (100 atoms): 527 to 789 s each on 16 vCPUs (Intel Xeon).", "melt and quench of the insulator on the channel with PET-MAD, 10 runs (269 atoms): 707 to 1,552 s each on 16 vCPUs (AMD EPYC, Intel Xeon).", "r²SCAN relaxation of the stack in our DFT code, 10 runs (365 atoms): 234 to 683 s each on 16 vCPUs (AMD EPYC, Intel Xeon)."]}